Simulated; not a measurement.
{"formula": "Ba2YGaTe5", "space_group": "Cmc2_1", "property": "formation and cohesive energy", "units": {"formation energy": "eV per atom", "cohesive energy": "eV per atom"}, "notes": ["The measured volume is a single paper's, mostly at room temperature, and other papers' can differ from it by 1 or 2%.", "These energies are for 0 K, without zero-point motion, and without spin–orbit coupling unless their method names it.", "The starting structure is a measured one from the Crystallography Open Database, with 18 atoms in the primitive cell.", "A method without structure_from relaxed the crystal itself. Its time sums all of its runs on this crystal, with any search of magnetic orders. A method with structure_from starts from that ground state, whose runs its time leaves out, and so does one with relaxed_again_from, which then relaxes the crystal by its own method. Runs on elements and free atoms, which many crystals share, are mostly left out too. Machines differ, so like runs' times can differ severalfold. K-points are counted before symmetry."], "calculated": {"the local density approximation": [{"method": "LDA", "program": "our DFT code", "notes": ["Its PAW files were made for PBE, and in tests two programs' LDA formation energies typically differed by 0.01 eV per atom, and by 0.02 in oxides."], "values": {"formation energy": -1.322}, "volume_above_measured_percent": -5.1, "vCPU_hours": 0.75, "longest_run": "Our DFT code, LDA single point with band energies (18 atoms, 80 k-points, bands at 16 k-points): 99 s on 4 vCPUs (Intel Xeon)"}], "GGAs": [{"method": "BLYP", "program": "our DFT code", "values": {"formation energy": -1.395}, "volume_above_measured_percent": 13.9, "vCPU_hours": 0.85, "longest_run": "Our DFT code, BLYP single point (18 atoms, 80 k-points): 2.5 min on 4 vCPUs (Intel Xeon)"}, {"method": "PBE", "program": "VASP 6.6.1", "values": {"formation energy": -1.32}, "volume_above_measured_percent": 5.1}, {"method": "PBE", "program": "our DFT code", "values": {"formation energy": -1.323}, "volume_above_measured_percent": 5.1, "vCPU_hours": 0.77, "longest_run": "Our DFT code, PBE single point (18 atoms, 80 k-points): 1.9 min on 4 vCPUs (Intel Xeon)"}, {"method": "PBEsol", "program": "our DFT code", "values": {"formation energy": -1.306}, "volume_above_measured_percent": -1.7, "vCPU_hours": 0.81, "longest_run": "Our DFT code, PBEsol single point (18 atoms, 80 k-points): 99 s on 4 vCPUs (Intel Xeon)"}, {"method": "PBEsol", "program": "VASP 6.6.1", "values": {"formation energy": -1.302}, "volume_above_measured_percent": -1.5}, {"method": "revPBE", "program": "our DFT code", "values": {"formation energy": -1.329}, "volume_above_measured_percent": 9.4, "vCPU_hours": 0.74, "longest_run": "Our DFT code, revPBE single point (18 atoms, 80 k-points): 2.1 min on 4 vCPUs (Intel Xeon)"}, {"method": "RPBE", "program": "our DFT code", "values": {"formation energy": -1.317}, "volume_above_measured_percent": 11.0, "vCPU_hours": 0.79, "longest_run": "Our DFT code, RPBE single point (18 atoms, 80 k-points): 2.5 min on 4 vCPUs (Intel Xeon)"}], "GGAs with dispersion forces": [{"method": "BEEF-vdW", "program": "VASP 6.6.1", "values": {"formation energy": -1.348}, "volume_above_measured_percent": 7.4}, {"method": "optB86b-vdW", "program": "VASP 6.6.1", "values": {"formation energy": -1.349}, "volume_above_measured_percent": 0.7}, {"method": "PBE+D3", "program": "our DFT code", "values": {"formation energy": -1.321}, "volume_above_measured_percent": -0.9, "vCPU_hours": 0.83, "longest_run": "Our DFT code, PBE+D3 single point (18 atoms, 81 k-points): 1.7 min on 4 vCPUs (Intel Xeon)"}, {"method": "rev-vdW-DF2", "program": "VASP 6.6.1", "values": {"formation energy": -1.341}, "volume_above_measured_percent": 1.2}, {"method": "revPBE+D3", "program": "our DFT code", "values": {"formation energy": -1.313}, "volume_above_measured_percent": -2.2, "vCPU_hours": 0.82, "longest_run": "Our DFT code, revPBE+D3 single point (18 atoms, 80 k-points): 1.9 min on 4 vCPUs (Intel Xeon)"}, {"method": "rVV10", "program": "VASP 6.6.1", "values": {"formation energy": -1.311}, "volume_above_measured_percent": 5.0}, {"method": "vdW-DF-cx", "program": "VASP 6.6.1", "values": {"formation energy": -1.337}, "volume_above_measured_percent": -1.1}, {"method": "vdW-DF2", "program": "VASP 6.6.1", "values": {"formation energy": -1.381}, "volume_above_measured_percent": 13.5}, {"method": "vdW-DF3-opt2", "program": "VASP 6.6.1", "values": {"formation energy": -1.337}, "volume_above_measured_percent": 0.4}], "meta-GGAs": [{"method": "LAK", "program": "VASP 6.6.1", "values": {"formation energy": -1.45}, "volume_above_measured_percent": 10.2, "notes_on_the_results": {"notes": ["Its formation energy is from bcc Ba (space group Im-3m), hcp Y (space group P6_3/mmc, ferromagnetic in LAK, unlike the real metal), α-Ga (space group Cmce) and trigonal Te (space group P3_121)."]}}, {"method": "MS2", "program": "VASP 6.6.1", "values": {"formation energy": -1.395}, "volume_above_measured_percent": 2.8, "notes_on_the_results": {"notes": ["Its formation energy is from bcc Ba (space group Im-3m), hcp Y (space group P6_3/mmc, ferromagnetic in MS2, unlike the real metal), α-Ga (space group Cmce) and trigonal Te (space group P3_121)."]}}, {"method": "revTPSS", "program": "VASP 6.6.1", "notes": ["In our tests this functional took one or more elements, which it isn't run on, to energies that seem too low by over 0.1 eV per atom. A compound could do the same."], "values": {"formation energy": -1.392}, "volume_above_measured_percent": 2.1}, {"method": "r²SCAN", "program": "our DFT code", "values": {"formation energy": -1.555, "cohesive energy": 4.04}, "volume_above_measured_percent": 4.6, "vCPU_hours": 0.73, "longest_run": "Our DFT code, r²SCAN single point (18 atoms, 20 k-points, spin-polarised): 77 s on 4 vCPUs (Intel Xeon)"}, {"method": "r²SCAN", "program": "VASP 6.6.1", "values": {"formation energy": -1.554, "cohesive energy": 4.04}, "volume_above_measured_percent": 4.7}, {"method": "r²SCAN", "program": "ABINIT 10.8.3", "values": {"formation energy": -1.543}, "volume_above_measured_percent": 5.2}, {"method": "r²SCAN+D3", "program": "our DFT code", "values": {"formation energy": -1.559}, "volume_above_measured_percent": 2.0, "vCPU_hours": 0.87, "longest_run": "Our DFT code, r²SCAN+D3 single point (18 atoms, 20 k-points, spin-polarised): 92 s on 4 vCPUs (Intel Xeon)", "notes_on_the_results": {"notes": ["Its formation energy is from bcc Ba (space group Im-3m), hcp Y (space group P6_3/mmc, ferromagnetic in r²SCAN+D3, unlike the real metal; the moments lower it by about 40 meV per atom), α-Ga (space group Cmce) and trigonal Te (space group P3_121)."]}}, {"method": "r²SCAN+D4", "program": "our DFT code", "values": {"formation energy": -1.553}, "volume_above_measured_percent": 2.9, "vCPU_hours": 0.64, "longest_run": "Our DFT code, r²SCAN+D4 single point (18 atoms, 20 k-points, spin-polarised): 92 s on 4 vCPUs (Intel Xeon)", "notes_on_the_results": {"notes": ["Its formation energy is from bcc Ba (space group Im-3m), hcp Y (space group P6_3/mmc, ferromagnetic in r²SCAN+D4, unlike the real metal; the moments lower it by about 40 meV per atom), α-Ga (space group Cmce) and trigonal Te (space group P3_121)."]}}, {"method": "r²SCAN+rVV10", "program": "our DFT code", "values": {"formation energy": -1.552, "cohesive energy": 4.26}, "volume_above_measured_percent": 1.9, "vCPU_hours": 0.87, "longest_run": "Our DFT code, r²SCAN+rVV10 single point with band energies (18 atoms, 40 k-points, bands at 66 k-points): 66 s on 16 vCPUs (Intel Xeon)", "notes_on_the_results": {"notes": ["Its formation energy is from bcc Ba (space group Im-3m), hcp Y (space group P6_3/mmc, ferromagnetic in r²SCAN+rVV10, unlike the real metal; the moments lower it by about 40 meV per atom), α-Ga (space group Cmce) and trigonal Te (space group P3_121)."]}}, {"method": "SCAN", "program": "VASP 6.6.1", "values": {"formation energy": -1.47}, "volume_above_measured_percent": 4.2, "notes_on_the_results": {"notes": ["Its formation energy is from bcc Ba (space group Im-3m), hcp Y (space group P6_3/mmc, ferromagnetic in SCAN, unlike the real metal), α-Ga (space group Cmce) and trigonal Te (space group P3_121)."]}}, {"method": "r²SCAN+rVV10, corrected for spin–orbit coupling", "program": "our DFT code", "structure_from": "r²SCAN+rVV10", "spin_orbit_shift_from": {"formation energy": "r²SCAN+rVV10+SOC in our DFT code"}, "values": {"formation energy": -1.544}, "vCPU_hours": 0.66, "longest_run": "Our DFT code, r²SCAN+rVV10+SOC single point with band energies (18 atoms, 20 k-points, bands at 8 k-points): 74 s on 16 vCPUs (Intel Xeon)", "notes_on_the_results": {"notes": ["Its formation energy is from bcc Ba (space group Im-3m), hcp Y (space group P6_3/mmc, ferromagnetic in r²SCAN+rVV10, unlike the real metal; the moments lower it by about 40 meV per atom), α-Ga (space group Cmce) and trigonal Te (space group P3_121)."]}}, {"method": "r²SCAN, corrected for spin–orbit coupling", "program": "our DFT code", "structure_from": "r²SCAN", "spin_orbit_shift_from": {"formation energy": "r²SCAN+SOC in our DFT code"}, "values": {"formation energy": -1.547}, "vCPU_hours": 0.49, "longest_run": "Our DFT code, r²SCAN+SOC single point with band energies (18 atoms, 20 k-points, with a search for the band edges over many further k-points): 72 s on 16 vCPUs (AMD EPYC)"}], "hybrid functionals": [{"method": "B3LYP", "program": "our DFT code", "values": {"formation energy": -1.573}, "volume_above_measured_percent": 11.1, "vCPU_hours": 3.1, "longest_run": "Our DFT code, B3LYP relaxation (18 atoms, 20 k-points, 7 steps): 3.5 min on 32 vCPUs (AMD EPYC)", "notes_on_the_results": {"notes": ["Its formation energy is from bcc Ba (space group Im-3m), hcp Y (space group P6_3/mmc, antiferromagnetic in the lowest state that our search found in B3LYP, unlike the real metal), α-Ga (space group Cmce) and trigonal Te (space group P3_121)."]}}, {"method": "HSE06", "program": "our DFT code", "values": {"formation energy": -1.523}, "volume_above_measured_percent": 4.0, "vCPU_hours": 2.2, "longest_run": "Our DFT code, r²SCAN single point (18 atoms, 20 k-points, spin-polarised): 77 s on 4 vCPUs (Intel Xeon)", "notes_on_the_results": {"notes": ["Its formation energy is from bcc Ba (space group Im-3m), hcp Y (space group P6_3/mmc, ferromagnetic in the lowest state that our search found in HSE06, unlike the real metal; the moments lower it by about 50 meV per atom), α-Ga (space group Cmce) and trigonal Te (space group P3_121)."]}}, {"method": "HSE06", "program": "VASP 6.6.1", "values": {"formation energy": -1.521}, "volume_above_measured_percent": 3.9, "notes_on_the_results": {"notes": ["Its formation energy is from bcc Ba (space group Im-3m), hcp Y (space group P6_3/mmc, ferromagnetic in the lowest state that our search found in HSE06, unlike the real metal; the moments lower it by about 50 meV per atom), α-Ga (space group Cmce) and trigonal Te (space group P3_121)."]}}, {"method": "HSE06+D3", "program": "our DFT code", "values": {"formation energy": -1.553}, "volume_above_measured_percent": -3.9, "vCPU_hours": 2.3, "longest_run": "Our DFT code, HSE06+D3 relaxation (18 atoms, 20 k-points, 7 steps): 1.9 min on 32 vCPUs (Intel Xeon)", "notes_on_the_results": {"notes": ["Its formation energy is from bcc Ba (space group Im-3m), hcp Y (space group P6_3/mmc, antiferromagnetic in the lowest state that our search found in HSE06+D3, unlike the real metal), α-Ga (space group Cmce) and trigonal Te (space group P3_121)."]}}, {"method": "HSEsol", "program": "our DFT code", "values": {"formation energy": -1.522}, "volume_above_measured_percent": -0.6, "vCPU_hours": 11, "longest_run": "Our DFT code, HSEsol relaxation (18 atoms, 20 k-points, 7 steps): 15 min on 32 vCPUs (AMD EPYC)", "notes_on_the_results": {"notes": ["Its formation energy is from bcc Ba (space group Im-3m), hcp Y (space group P6_3/mmc, ferromagnetic in the lowest state that our search found in HSEsol, unlike the real metal), α-Ga (space group Cmce) and trigonal Te (space group P3_121)."]}}, {"method": "PBE0", "program": "our DFT code", "values": {"formation energy": -1.547}, "volume_above_measured_percent": 3.9, "vCPU_hours": 2.8, "longest_run": "Our DFT code, PBE0 relaxation (18 atoms, 20 k-points, 7 steps): 1.9 min on 32 vCPUs (AMD EPYC)", "notes_on_the_results": {"notes": ["Its formation energy is from bcc Ba (space group Im-3m), hcp Y (space group P6_3/mmc, ferromagnetic in the lowest state that our search found in PBE0, unlike the real metal), α-Ga (space group Cmce) and trigonal Te (space group P3_121)."]}}, {"method": "r²SCAN0", "program": "our DFT code", "values": {"formation energy": -1.682}, "volume_above_measured_percent": 3.9, "vCPU_hours": 3.2, "longest_run": "Our DFT code, r²SCAN0 relaxation (18 atoms, 20 k-points, 6 steps): 2.4 min on 32 vCPUs (AMD EPYC)", "notes_on_the_results": {"notes": ["Its formation energy is from bcc Ba (space group Im-3m), hcp Y (space group P6_3/mmc, antiferromagnetic in the lowest state that our search found in r²SCAN0, unlike the real metal), α-Ga (space group Cmce) and trigonal Te (space group P3_121)."]}}, {"method": "r²SCANh", "program": "our DFT code", "values": {"formation energy": -1.609}, "volume_above_measured_percent": 4.4, "vCPU_hours": 2.8, "longest_run": "Our DFT code, r²SCANh relaxation (18 atoms, 20 k-points, 6 steps): 1.7 min on 32 vCPUs (AMD EPYC)", "notes_on_the_results": {"notes": ["Its formation energy is from bcc Ba (space group Im-3m), hcp Y (space group P6_3/mmc, ferromagnetic in the lowest state that our search found in r²SCANh, unlike the real metal; the moments lower it by about 75 meV per atom), α-Ga (space group Cmce) and trigonal Te (space group P3_121)."]}}, {"method": "HSE06, corrected for spin–orbit coupling", "program": "our DFT code", "structure_from": "HSE06", "spin_orbit_shift_from": {"formation energy": "r²SCAN+SOC in our DFT code"}, "values": {"formation energy": -1.515}, "vCPU_hours": 1.5, "longest_run": "Our DFT code, HSE06+SOC single point (18 atoms, 10 k-points): 96 s on 32 vCPUs (AMD EPYC)", "notes_on_the_results": {"notes": ["Its formation energy is from bcc Ba (space group Im-3m), hcp Y (space group P6_3/mmc, ferromagnetic in the lowest state that our search found in HSE06, unlike the real metal; the moments lower it by about 50 meV per atom), α-Ga (space group Cmce) and trigonal Te (space group P3_121)."]}}]}, "without_a_value": [{"methods": ["AM05 in VASP"], "why": "Our set-up doesn't run it."}, {"methods": ["optB88-vdW in VASP"], "why": "Our set-up doesn't run it."}, {"methods": ["r²SCAN-L in VASP"], "why": "Our set-up doesn't run it."}, {"methods": ["OFR2 in VASP"], "why": "Our set-up doesn't run it."}], "notes_on_the_results": {"notes_on_several_methods": [{"methods": ["r²SCAN", "r²SCAN, corrected for spin–orbit coupling"], "note": "Its formation energy is from bcc Ba (space group Im-3m), hcp Y (space group P6_3/mmc, ferromagnetic in r²SCAN, unlike the real metal; the moments lower it by about 40 meV per atom), α-Ga (space group Cmce) and trigonal Te (space group P3_121)."}]}}